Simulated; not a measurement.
{"formula": "Ca2PdCuSb2", "space_group": "P-6m2", "property": "relaxed structure and formation energy", "method": {"name": "r²SCAN", "program": "dft", "known_error": "On compounds other than oxides and halides in our tests, it missed measured formation enthalpies by 0.06 eV per atom and volumes by 1.6% on average. Its competing phases and elements may have used any of our builds. Put on one zero, their energies agreed within 0.13 meV per atom in nine of ten, but about one magnetic run in fifty ended in another state."}, "notes": ["A learned potential took the relaxation's first steps, and DFT finished it. No distortion of lower symmetry was looked for, except any that an order of spins or orbitals brings, so the crystal may be unstable against one.", "The values with spin–orbit coupling rest on a further run, with no atom moved. All the others leave it out.", "The hull is built from a list of measured and predicted phases of these elements, in the same method. Most of those were relaxed by a learned potential and then loosely by DFT, which in a few left the potential's cell as it was.", "In our tests the cohesive energies of 22 transition metals missed by 0.4 eV per atom on average, and a compound carries its elements' errors in proportion.", "The states at the Fermi level are averaged over about 0.1 eV.", "A label such as Sb1 counts that element's sites, in the structure's order.", "Our list of phases has no other structure of this formula, so none was compared."], "values": {"formation_energy_eV_per_atom": -0.874, "energy_above_hull_meV_per_atom": 29, "cohesive_energy_eV_per_atom": 3.75, "band_gap_eV": 0.0, "states_at_fermi_level_per_eV_per_atom": 0.28, "unenhanced_sommerfeld_coefficient_mJ_per_K2_per_mol_of_atoms": 0.66, "density_g_per_cm3": 5.63, "volume_Å3_per_atom": 24.27, "magnetic_order": "none", "formation_energy_with_spin_orbit_eV_per_atom": -0.871, "band_gap_with_spin_orbit_eV": 0.0, "states_at_fermi_level_with_spin_orbit_per_eV_per_atom": 0.29, "dimensions_of_bonding": 3, "is_polar": false, "nearest_neighbours_Å": {"Cu–Sb": 2.57, "Pd–Sb": 2.57, "Ca–Pd": 3.33}, "neighbours": {"Ca": "3 Pd at 3.33 Å, 6 Sb (3 at 3.33 and 3 at 3.34 Å) and 3 Cu at 3.34 Å", "Pd": "3 Sb at 2.57 Å and 6 Ca at 3.33 Å", "Cu": "3 Sb at 2.57 Å and 6 Ca at 3.34 Å", "Sb1": "3 Cu at 2.57 Å and 6 Ca at 3.34 Å", "Sb2": "3 Pd at 2.57 Å and 6 Ca at 3.33 Å"}, "lowest_mixture_of_other_formulas": [{"formula": "CaCuSb", "space_group": "P6_3/mmc", "share_of_atoms": 0.5, "formation_energy_eV_per_atom": -0.791, "structure_is_from": "the Materials Project"}, {"formula": "CaPdSb", "space_group": "Pnma", "share_of_atoms": 0.5, "formation_energy_eV_per_atom": -1.014, "structure_is_from": "the Materials Project"}], "energy_above_that_mixture_meV_per_atom": 29}, "structure": {"cell": {"a": 4.446, "c": 8.506}, "sites": [["Ca", "2g", 0, 0, 0.2489], ["Pd", "1c", "1/3", "2/3", 0], ["Cu", "1f", "2/3", "1/3", 0.5], ["Sb", "1d", "1/3", "2/3", 0.5], ["Sb", "1e", "2/3", "1/3", 0]], "relaxed_in": "r²SCAN", "before_relaxation": {"source": "a calculated one from the Open Quantum Materials Database", "space_group": "P-6m2", "cell": {"a": 4.488, "c": 8.447}, "sites": [["Ca", "2g", 0, 0, 0.2465], ["Pd", "1c", "1/3", "2/3", 0], ["Cu", "1f", "2/3", "1/3", 0.5], ["Sb", "1d", "1/3", "2/3", 0.5], ["Sb", "1e", "2/3", "1/3", 0]]}}, "notes_on_the_results": {"notes": ["The formation energy is relative to fcc Ca, fcc Pd (ferromagnetic in r²SCAN, unlike the real metal; the moments lower that metal by about 10 meV per Pd atom), fcc Cu and rhombohedral Sb.", "No lower state came from starting with parallel spins."]}, "run_times": {"relaxation_and_ground_state": ["The learned potential PET-MAD, first guess at the structure, which DFT may not use (6 atoms): 17 s on 4 vCPUs (AMD EPYC).", "r²SCAN single point, 5 runs (6 atoms): from 9 s (320 k-points, light settings) to 16 s (726 k-points) on 4 vCPUs (AMD EPYC), summing to 63 s.", "r²SCAN relaxation (6 atoms, 405 k-points, 5 steps): 20 s on 4 vCPUs (AMD EPYC).", "r²SCAN relaxation (6 atoms, 726 k-points, 5 steps): 9 s on 16 vCPUs (AMD EPYC).", "r²SCAN single point with band energies (6 atoms, 405 k-points, bands at 147 k-points): 28 s on 4 vCPUs (AMD EPYC).", "r²SCAN single point with density of states (6 atoms, 196 k-points, 1,568-point k-mesh for the density of states): 19 s on 4 vCPUs (AMD EPYC).", "r²SCAN+SOC single point with density of states (6 atoms, 196 k-points, 1,568-point k-mesh for the density of states): 20 s on 16 vCPUs (AMD EPYC).", "Together these used 18 vCPU-minutes."]}}